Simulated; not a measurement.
{"formula": "Sc6TeSe3", "space_group": "P2_1/m", "property": "electric field gradients and quadrupole couplings", "method": {"name": "r²SCAN", "program": "dft", "known_error": "In our tests on 74 crystals, none a known magnet or with a U, 83 quadrupole couplings lay typically 10% from the measured ones, but small ones can be far off, and in four salts with nearly degenerate d orbitals Fe's Mössbauer splittings were mostly 1.6 to 3 times too large."}, "notes": ["The gradients are for atoms at rest. Vzz is the tensor's principal value of largest size. A coupling is the size of eQVzz/h, for the isotope's tabulated quadrupole moment Q (Stone, IAEA, INDC(NDS)-0833, 2021). A site's number counts its element's sites in the structure's order.", "Spin–orbit coupling is left out, which can move the gradients at and beside Te. In our tests it moved some heavy elements' by next to nothing, and Bi's in Bi₂Se₃ by over half.", "The gradients are those of the magnetic state, whose order, uneven filling of the orbitals or slight distortion can give a site a gradient or an asymmetry that the structure's symmetry forbids. Where it makes a site's atoms differ, the largest is given. An NQR line leaves out the hyperfine field of that order, which would split it.", "The remaining notes are on the crystal's structure and ground state.", "r²SCAN can give a metal moments that are too large, or that the real one lacks, and can choose the wrong order."], "caution": "Some of these results are doubtful; see the notes after them.", "structure": {"cell": {"a": 11.432, "b": 3.799, "c": 11.263, "beta": 113.84}, "sites": [["Sc", "2e", 0.0361, 0.25, 0.3901], ["Sc", "2e", 0.1268, 0.25, 0.9498], ["Sc", "2e", 0.3919, 0.25, 0.5234], ["Sc", "2e", 0.5713, 0.25, 0.9125], ["Sc", "2e", 0.7197, 0.25, 0.2734], ["Sc", "2e", 0.7666, 0.25, 0.7533], ["Te", "2e", 0.4415, 0.25, 0.2873], ["Se", "2e", 0.0526, 0.25, 0.1541], ["Se", "2e", 0.3368, 0.25, 0.9076], ["Se", "2e", 0.7864, 0.25, 0.5279]], "relaxed_in": "r²SCAN", "starting_structure": "a calculated one from the Alexandria database"}, "values": {"sites": {"Sc1": {"Vzz_1e21_V_per_m2": -1.72, "asymmetry": 0.31, "Vzz_axis": "along a", "isotope": "45Sc", "quadrupole_coupling_size_MHz": 9.16, "highest_NQR_line_MHz": 1.94}, "Sc2": {"Vzz_1e21_V_per_m2": 1.83, "asymmetry": 0.55, "Vzz_axis": "at 71° to its shortest bond (to Se)", "isotope": "45Sc", "quadrupole_coupling_size_MHz": 9.71, "highest_NQR_line_MHz": 2.02}, "Sc3": {"Vzz_1e21_V_per_m2": 0.59, "asymmetry": 0.87, "Vzz_axis": "at 68° to its shortest bond (to Se)", "isotope": "45Sc", "quadrupole_coupling_size_MHz": 3.16, "highest_NQR_line_MHz": 0.622}, "Sc4": {"Vzz_1e21_V_per_m2": -1.9, "asymmetry": 0.05, "Vzz_axis": "at 16° to its shortest bond (to Se)", "isotope": "45Sc", "quadrupole_coupling_size_MHz": 10.1, "highest_NQR_line_MHz": 2.16}, "Sc5": {"Vzz_1e21_V_per_m2": 1.95, "asymmetry": 0.82, "Vzz_axis": "at 89° to its shortest bond (to Se)", "isotope": "45Sc", "quadrupole_coupling_size_MHz": 10.4, "highest_NQR_line_MHz": 2.07}, "Sc6": {"Vzz_1e21_V_per_m2": -2.17, "asymmetry": 0.13, "Vzz_axis": "along c (towards a neighbouring Se)", "isotope": "45Sc", "quadrupole_coupling_size_MHz": 11.6, "highest_NQR_line_MHz": 2.47}, "Te": {"Vzz_1e21_V_per_m2": 8.56, "asymmetry": 0.93}, "Se1": {"Vzz_1e21_V_per_m2": 3.15, "asymmetry": 0.01}, "Se2": {"Vzz_1e21_V_per_m2": -0.68, "asymmetry": 0.77}, "Se3": {"Vzz_1e21_V_per_m2": 2.93, "asymmetry": 0.32}}}, "ground_state": {"method": "r²SCAN", "program": "dft", "energy_above_hull_meV_per_atom": 89, "magnetic_order": "ferromagnetic", "kind_of_order_is_decided_in_this_method": false}, "notes_on_the_results": {"notes": ["At Te, Se1, Se2 and Se3, a coarser mesh of k-points may change the gradient by up to a quarter, or by 0.04 × 10²¹ V/m² where it is small.", "Where the asymmetry is near 1, Vzz's sign and axis say little.", "The remaining notes are on the crystal's structure and ground state.", "The magnetic order is undecided, since the lowest states are too close to rank with confidence."]}, "run_times": {"this_property": ["r²SCAN single point with electric field gradients, 2 runs (20 atoms, spin-polarised): 2.3 min (192 k-points) and 2.5 min (432 k-points) on 16 vCPUs (AMD EPYC)."]}}